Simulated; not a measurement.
{"material": "amorphous SiO₂/largely crystalline HfO₂ with an oxide layer of 50% Sm and 50% Te", "family": "dipole layers between amorphous silica and largely crystalline hafnia", "design": {"dopant": "Sm", "codopant": "Te", "share": 50}, "added_cations_1e14_per_cm2": {"Sm": 3.63, "Te": 3.63}, "method": "Learned potentials made this structure. NEP89 quenched the two films, and PET-MAD relaxed them, and then, with every mass set to 25 u, melted the middle of the stack at 5000 K, held it at 3200 K for 4.5 ps, cooled it to 1400 K in 9 ps and then to 100 K, and relaxed it. r²SCAN in our DFT code at 500 eV (PAW, Γ point, dipole correction) then relaxed it for up to 12 steps, towards 0.12 eV/Å. Atoms tagged 0 stayed where the potentials put them, and those tagged 2 moved as one body. The undoped stacks' and crystalline oxides' values were calculated beforehand in our DFT code, with the same PAW files. A threshold shift is the vacuum step of a blank, which is the same stack with a layer of HfO₂, less this stack's. The learned potential is poor for open 4f shells, so it melted Y in place of Sm, and only the DFT relaxation tells the two apart. There Sm is trivalent, with its 4f electrons held in the core, so their levels are left out of the gap.", "check_against_measurements": "This method missed its check: for six elements, differences between mean shifts were 0.32 V off, where 0.25 was allowed and predicting no change gives 0.44. That supports a large change's direction, and not its size. The other quantities are unchecked. No measured shift was compared for Sm. No measured shift was compared for Te.", "limits": "There is no silicon channel, gate metal or fixed charge, and the layer was put at the interface by hand. The potentials have no explicit long-range electrostatics. PET-MAD's energies favour large dipoles more than r²SCAN's do, so it probably exaggerates differences between layers. The slab's free faces can set its gap. The melt's height is fixed by an assumed volume for each oxide, which the added thickness mostly repeats.", "note": "This is one small glass. Its step scatters from glass to glass by 0.6 to 1.2 V, depending on the layer, so only the mean of many is a prediction. A state's shares are as our DFT code divides it among the atoms, and another division would give other shares.", "caution": "Some of these results are doubtful; see the notes after them.", "zero_of_the_shifts": "The blank only adds HfO₂ to HfO₂, which should shift nothing, yet its vacuum step lies 0.26 ± 0.05 V from that of the stack with no layer, for an unknown cause. So the zero of these shifts is unsure by about that much, and those from the blank were mostly more negative than the measured ones.", "threshold_shift_of_all_cells_V": {"mean": -0.492, "standard_error": 0.078, "cells": 128, "mean_from_the_stack_with_no_layer": -0.228}, "r2SCAN": {"vacuum_step_hafnia_less_silica_eV": -1.831, "slab_gap_eV": 4.068, "highest_filled_state_shares": {"O": 0.77, "Si": 0.02, "Hf": 0.0, "Sm": 0.01, "Te": 0.2}, "lowest_empty_state_shares": {"O": 0.45, "Si": 0.0, "Hf": 0.37, "Sm": 0.01, "Te": 0.16}, "threshold_shift_V": -0.172, "largest_force_left_eV_per_angstrom": 0.081, "dopants": {"Sm": {"effective_coordination_number": 5.61, "oxygen_bond_angstrom": 2.364, "share_of_its_oxygens_on_Si": 0.33, "share_of_its_oxygens_on_Hf": 0.48}, "Te": {"effective_coordination_number": 3.39, "oxygen_bond_angstrom": 1.945, "share_of_its_oxygens_on_Si": 0.4, "share_of_its_oxygens_on_Hf": 0.33}}, "Si_O_Si_bridges": 43, "oxygens_on_one_Si": 11, "O_O_bonds": 0}, "structure_from_the_learned_potentials": {"cell_angstrom": [10.5, 10.5, 30.0], "elements": "O O Si O Si Si Si O O O O Si O O O O O O O Si O Si O Si O Si Si O O Si O Si O O O O O Si O O Si O Si Si O O Si O O O O Si Si O O O Si O Si O O O O O O O O Si O Si Si O Hf O O Hf O Hf O O Hf O Hf O O O O O Hf Hf O O Hf O O O O Hf O O Hf O O O O O O O Hf Hf O O O O Hf O Hf O Hf Hf O O Hf Hf Hf O O Hf O O Hf O Hf O O O O Hf O Hf O O O O Sm O Te O O O Te Sm Te O Sm O O O O O O Te O Sm O O", "tags": "0111000110110110100101010110110110111100010001011111101100011000100111012211111112222121122112112121121111221221212222211222112122222111221121211111111111111111111111", "positions_angstrom": [[1.367, 3.552, 9.076], [1.043, 5.381, 11.02], [5.875, 3.913, 10.241], [5.854, 7.541, 15.362], [2.68, 0.043, 7.281], [1.785, 3.06, 7.58], [7.221, 2.867, 5.965], [4.807, 9.308, 13.415], [9.12, 9.74, 11.071], [1.906, 1.447, 7.513], [5.192, 7.085, 12.874], [3.976, 8.175, 12.447], [5.672, 4.278, 8.668], [6.681, 0.696, 15.581], [2.556, 7.924, 13.205], [3.459, 10.0, 8.627], [10.198, 3.138, 11.193], [0.466, 3.497, 6.655], [2.461, 7.602, 8.607], [9.591, 2.531, 12.566], [6.526, 1.433, 5.564], [1.6, 0.745, 12.929], [8.234, 2.994, 7.317], [7.616, 9.432, 10.563], [9.153, 5.465, 6.587], [6.024, 8.168, 13.89], [6.725, 1.552, 11.7], [6.089, 9.77, 6.798], [5.431, 1.953, 12.575], [1.875, 8.645, 14.555], [8.081, 5.749, 8.906], [0.169, 9.288, 10.945], [6.632, 10.451, 11.349], [5.876, 3.805, 6.178], [0.034, 1.542, 18.858], [0.342, 7.838, 11.627], [6.536, 5.244, 10.903], [1.158, 3.778, 10.692], [10.291, 7.312, 7.9], [7.688, 7.738, 7.376], [4.943, 3.433, 7.489], [8.226, 1.654, 12.394], [8.811, 6.591, 7.708], [9.366, 3.856, 6.435], [3.839, 0.305, 6.134], [3.821, 8.388, 10.84], [5.399, 0.698, 6.53], [2.269, 3.126, 11.636], [9.02, 5.976, 11.303], [7.312, 7.816, 10.654], [3.101, 1.379, 12.94], [10.486, 6.275, 11.869], [7.713, 6.23, 10.437], [5.242, 8.067, 8.588], [6.8, 2.579, 10.432], [9.074, 3.565, 13.715], [3.756, 8.474, 9.159], [8.5, 3.417, 5.046], [6.584, 8.789, 7.965], [3.737, 2.017, 15.856], [10.403, 5.905, 13.449], [1.533, 9.385, 6.985], [3.312, 3.668, 7.278], [7.314, 9.8, 9.014], [3.094, 8.616, 15.639], [0.505, 9.265, 9.378], [5.182, 1.82, 7.721], [0.208, 1.426, 17.198], [7.444, 5.917, 13.772], [3.868, 2.813, 12.303], [1.046, 8.33, 8.164], [1.182, 10.352, 11.637], [8.397, 9.667, 23.42], [4.899, 0.602, 24.947], [5.035, 6.724, 17.772], [1.406, 0.125, 19.507], [1.44, 9.405, 21.266], [5.014, 5.513, 19.606], [8.311, 1.632, 20.864], [4.858, 9.482, 21.203], [9.882, 2.69, 20.6], [10.145, 5.535, 23.138], [1.393, 4.416, 23.424], [3.147, 0.279, 23.135], [3.146, 5.526, 23.129], [1.149, 2.63, 16.676], [10.147, 0.284, 23.128], [6.893, 6.693, 19.614], [3.438, 7.966, 17.547], [6.647, 7.002, 24.52], [1.395, 0.601, 24.948], [4.907, 6.923, 21.083], [4.958, 0.203, 19.295], [1.392, 3.043, 24.898], [3.196, 4.18, 19.454], [10.432, 9.068, 19.152], [4.892, 3.044, 24.902], [8.423, 5.392, 19.233], [3.145, 3.0, 22.942], [8.871, 6.887, 17.695], [6.618, 2.771, 20.703], [8.394, 5.855, 24.954], [0.465, 8.218, 15.176], [3.113, 1.231, 19.207], [1.53, 6.833, 21.058], [1.291, 4.163, 21.154], [10.146, 8.258, 22.941], [6.646, 8.256, 22.937], [6.56, 8.252, 20.859], [10.147, 7.005, 24.526], [4.896, 5.853, 24.943], [8.421, 8.965, 21.296], [10.147, 3.008, 22.94], [8.356, 4.212, 21.167], [3.147, 7.0, 24.517], [3.146, 8.252, 22.933], [10.148, 1.751, 24.522], [6.648, 0.283, 23.13], [6.647, 1.749, 24.525], [3.119, 2.611, 20.798], [5.02, 4.191, 21.253], [8.398, 0.601, 24.948], [1.396, 9.666, 23.419], [3.147, 1.749, 24.526], [10.224, 8.109, 20.883], [4.907, 1.622, 20.96], [8.396, 8.296, 24.894], [3.207, 8.046, 20.89], [4.896, 8.294, 24.891], [8.398, 3.043, 24.896], [4.896, 4.412, 23.423], [6.647, 5.531, 23.132], [8.397, 4.418, 23.426], [4.484, 3.636, 10.982], [3.186, 6.601, 19.321], [6.505, 9.314, 19.193], [1.398, 8.295, 24.892], [4.898, 9.666, 23.419], [4.736, 9.712, 17.34], [10.373, 8.344, 17.181], [1.398, 5.854, 24.949], [1.284, 1.608, 20.972], [6.641, 3.004, 22.945], [9.763, 6.318, 20.274], [5.464, 5.204, 14.823], [1.806, 10.246, 14.208], [1.595, 5.42, 19.661], [3.594, 4.767, 16.131], [6.56, 4.195, 19.061], [6.293, 1.608, 18.831], [8.294, 10.437, 14.982], [7.498, 2.658, 17.328], [2.596, 3.395, 15.315], [0.867, 10.405, 17.215], [4.391, 0.102, 15.331], [1.518, 7.364, 17.543], [9.174, 3.625, 18.72], [4.005, 3.825, 13.641], [8.491, 9.205, 16.407], [0.292, 1.662, 13.27], [3.065, 9.18, 19.199], [8.922, 5.216, 14.635], [7.395, 9.018, 13.803], [6.835, 7.985, 17.464], [9.216, 1.437, 16.495], [7.144, 4.239, 15.865]]}, "structure_after_r2SCAN": {"cell_angstrom": [10.5, 10.5, 30.0], "elements": "O O Si O Si Si Si O O O O Si O O O O O O O Si O Si O Si O Si Si O O Si O Si O O O O O Si O O Si O Si Si O O Si O O O O Si Si O O O Si O Si O O O O O O O O Si O Si Si O Hf O O Hf O Hf O O Hf O Hf O O O O O Hf Hf O O Hf O O O O Hf O O Hf O O O O O O O Hf Hf O O O O Hf O Hf O Hf Hf O O Hf Hf Hf O O Hf O O Hf O Hf O O O O Hf O Hf O O O O Sm O Te O O O Te Sm Te O Sm O O O O O O Te O Sm O O", "tags": "0111000110110110100101010110110110111100010001011111101100011000100111012211111112222121122112112121121111221221212222211222112122222111221121211111111111111111111111", "positions_angstrom": [[1.367, 3.552, 9.076], [1.067, 5.378, 11.001], [5.888, 3.905, 10.232], [5.838, 7.607, 15.176], [2.68, 0.043, 7.281], [1.785, 3.06, 7.58], [7.221, 2.867, 5.965], [4.872, 9.226, 13.206], [9.123, 9.753, 11.065], [1.906, 1.447, 7.513], [5.195, 6.972, 12.743], [3.999, 8.077, 12.35], [5.672, 4.278, 8.668], [6.816, 0.574, 15.338], [2.567, 7.836, 13.063], [3.459, 10.0, 8.627], [10.208, 3.144, 11.19], [0.466, 3.497, 6.655], [2.461, 7.602, 8.607], [9.608, 2.526, 12.557], [6.526, 1.433, 5.564], [1.619, 0.732, 12.867], [8.234, 2.994, 7.317], [7.621, 9.432, 10.561], [9.153, 5.465, 6.587], [6.092, 8.08, 13.671], [6.74, 1.554, 11.684], [6.089, 9.77, 6.798], [5.451, 1.945, 12.574], [1.888, 8.572, 14.388], [8.081, 5.749, 8.906], [0.162, 9.282, 10.932], [6.637, 10.459, 11.334], [5.876, 3.805, 6.178], [-0.019, 1.343, 18.626], [0.321, 7.835, 11.616], [6.543, 5.231, 10.9], [1.166, 3.773, 10.685], [10.291, 7.312, 7.9], [7.688, 7.738, 7.376], [4.943, 3.433, 7.489], [8.24, 1.654, 12.377], [8.811, 6.591, 7.708], [9.366, 3.856, 6.435], [3.839, 0.305, 6.134], [3.822, 8.362, 10.785], [5.399, 0.698, 6.53], [2.272, 3.09, 11.609], [9.032, 5.95, 11.278], [7.322, 7.812, 10.659], [3.124, 1.358, 12.905], [10.496, 6.262, 11.839], [7.716, 6.223, 10.436], [5.242, 8.067, 8.588], [6.818, 2.578, 10.419], [9.104, 3.552, 13.715], [3.756, 8.474, 9.159], [8.5, 3.417, 5.046], [6.584, 8.789, 7.965], [3.806, 2.055, 15.766], [10.427, 5.866, 13.408], [1.533, 9.385, 6.985], [3.312, 3.668, 7.278], [7.314, 9.8, 9.014], [3.115, 8.493, 15.444], [0.505, 9.265, 9.378], [5.182, 1.82, 7.721], [0.277, 1.281, 16.984], [7.478, 5.96, 13.734], [3.882, 2.806, 12.273], [1.046, 8.33, 8.164], [1.198, 10.344, 11.584], [8.396, 9.512, 23.148], [4.898, 0.447, 24.676], [5.046, 6.489, 17.407], [1.414, -0.033, 19.258], [1.445, 9.236, 21.006], [5.039, 5.351, 19.332], [8.301, 1.486, 20.597], [4.844, 9.319, 20.955], [9.878, 2.536, 20.343], [10.143, 5.38, 22.867], [1.391, 4.26, 23.152], [3.146, 0.124, 22.864], [3.144, 5.371, 22.858], [1.221, 2.536, 16.608], [10.146, 0.129, 22.856], [6.893, 6.568, 19.309], [3.462, 7.801, 17.297], [6.646, 6.847, 24.249], [1.394, 0.446, 24.677], [4.918, 6.771, 20.8], [4.947, 0.059, 19.086], [1.391, 2.888, 24.626], [3.217, 4.028, 19.187], [10.429, 8.921, 18.895], [4.89, 2.889, 24.63], [8.434, 5.244, 18.958], [3.143, 2.845, 22.67], [8.947, 6.732, 17.441], [6.61, 2.618, 20.454], [8.393, 5.699, 24.683], [0.468, 8.15, 14.966], [3.111, 1.083, 18.976], [1.526, 6.659, 20.736], [1.308, 4.012, 20.855], [10.144, 8.102, 22.67], [6.644, 8.1, 22.666], [6.569, 8.098, 20.603], [10.145, 6.85, 24.255], [4.895, 5.698, 24.672], [8.427, 8.815, 21.036], [10.146, 2.853, 22.669], [8.348, 4.059, 20.908], [3.146, 6.844, 24.245], [3.145, 8.097, 22.661], [10.146, 1.596, 24.25], [6.646, 0.128, 22.859], [6.646, 1.594, 24.254], [3.109, 2.458, 20.537], [5.021, 4.053, 20.984], [8.396, 0.446, 24.676], [1.395, 9.511, 23.148], [3.145, 1.594, 24.254], [10.218, 7.953, 20.62], [4.896, 1.476, 20.746], [8.394, 8.141, 24.622], [3.202, 7.877, 20.626], [4.894, 8.139, 24.62], [8.397, 2.888, 24.624], [4.894, 4.256, 23.151], [6.646, 5.375, 22.86], [8.395, 4.263, 23.154], [4.488, 3.597, 10.939], [3.218, 6.434, 19.053], [6.541, 9.235, 19.012], [1.397, 8.14, 24.621], [4.896, 9.51, 23.148], [4.773, 9.559, 17.154], [10.398, 8.174, 16.964], [1.397, 5.698, 24.678], [1.281, 1.456, 20.72], [6.64, 2.849, 22.673], [9.708, 6.181, 20.053], [5.374, 5.234, 14.878], [1.86, 10.189, 14.107], [1.625, 5.246, 19.348], [3.359, 4.756, 16.068], [6.588, 4.042, 18.824], [6.252, 1.475, 18.608], [8.409, 10.294, 14.707], [7.548, 2.457, 17.048], [2.54, 3.314, 15.215], [0.99, 10.29, 17.018], [4.434, 0.083, 15.11], [1.545, 7.206, 17.304], [9.244, 3.495, 18.486], [3.987, 3.828, 13.582], [8.588, 9.1, 16.153], [0.305, 1.627, 13.241], [3.061, 9.014, 18.95], [8.94, 5.23, 14.584], [7.484, 8.889, 13.551], [6.872, 7.922, 17.228], [9.352, 1.277, 16.176], [7.171, 4.264, 15.81]]}, "notes_on_the_results": {"known_limit": "Where our DFT code holds a lanthanide's 4f shell in the core, it uses pslibrary's PAW files with an added f projector. That projector was set by agreement with VASP, so a repeat in VASP isn't wholly independent. "}, "run_times": ["melt and quench of 2 cells with the learned potential PET-MAD, 64 runs (166 atoms): 2,149 to 7,914 s each on 4 vCPUs (AMD EPYC, Intel Xeon).", "r²SCAN relaxation in our DFT code, 128 runs (166 atoms): 129 to 959 s each on 16 vCPUs (AMD EPYC, Intel Xeon).", "HSE06 single point in our DFT code, 4 runs (166 atoms): 522 to 1,186 s each on 16 vCPUs (AMD EPYC, Intel Xeon)."]}